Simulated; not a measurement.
{"formula": "YPtAl2", "space_group": "Pnma", "property": "plasma frequency and Fermi velocity", "method": {"name": "r²SCAN", "program": "The DFT code and BoltzTraP2 26.3.1", "known_error": "In our tests on 28 metals, its plasma frequencies missed the measured ones by 13% in the median and were mostly too high, most of all in the magnets Fe and FeSn, at 1.7 and 2.6 times the measured."}, "notes": ["BoltzTraP2 interpolated the bands from 1130 irreducible k-points. The sums over the Fermi surface are at 300 K, without spin–orbit coupling. The plasma frequency is Drude's, unscreened. All electrons are taken to have one mean free path λ, which isn't calculated. Correlations that make electrons heavier are left out."], "structure": {"cell": {"a": 15.726, "b": 6.915, "c": 5.586}, "sites": [["Y", "4c", 0.1056, 0.25, 0.246], ["Y", "4c", 0.3572, 0.25, 0.9762], ["Pt", "4c", 0.1784, 0.25, 0.7257], ["Pt", "4c", 0.4284, 0.25, 0.4932], ["Al", "8d", 0.0373, 0.055, 0.7578], ["Al", "8d", 0.2118, 0.5561, 0.9651]], "relaxed_in": "r²SCAN", "starting_structure": "a calculated one from the Alexandria database"}, "values": {"plasma_frequency_eV": 2.83, "rms_fermi_velocity_1e5_m_per_s": 4.74, "resistivity_times_mean_free_path_1e-16_ohm_m2": 30.5, "lowest_plasma_frequency_eV": 2.06, "highest_plasma_frequency_eV": 3.83, "resistivity_times_mean_free_path_along_best_axis_1e-16_ohm_m2": 17.5, "resistivity_times_mean_free_path_along_worst_axis_1e-16_ohm_m2": 50.0}, "ground_state": {"method": "r²SCAN", "program": "dft", "energy_above_hull_meV_per_atom": 34, "magnetic_order": "none"}, "notes_on_the_results": {"notes": ["The plasma frequency is 3.83 eV along c, 2.25 along a and 2.06 along b, with a root mean square of 2.83. On their own k-mesh, these sums have 0.26 states per eV and atom at the Fermi level.", "The resistivity times λ is 17.5 × 10⁻¹⁶ Ω m² along c, 47.3 along a and 50.0 along b, with a harmonic mean of 30.5.", "The remaining notes are on the crystal's structure and ground state.", "The crystal lies 34 meV per atom above another structure of this formula, one built by analogy in space group Cmcm."]}, "run_times": {"this_property": ["r²SCAN single point with band energies, 10 runs (32 atoms, 80 k-points): from 31 s (bands at 33 k-points) to 3.0 min (bands at 565 k-points) on 16 vCPUs (Intel Xeon), summing to 20 min.", "BoltzTraP2, band interpolation and Boltzmann transport, 5 runs (32 atoms): from 3 s (12 bands, 33 irreducible k-points) to 9 s (12 bands, 1,130 irreducible k-points) on 4 vCPUs (AMD EPYC), summing to 23 s.", "Together these used 5.3 vCPU-hours."]}}